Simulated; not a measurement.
{"formula": "Cs2TeI4Cl2", "space_group": "I4/mmm", "property": "electric field gradients and quadrupole couplings", "method": {"name": "r²SCAN+rVV10", "program": "dft", "known_error": "In our tests on 74 crystals, 83 quadrupole couplings of various elements lay typically 10% from the measured ones, and within 25% four times in five, though small ones can be far off."}, "notes": ["The gradients are for atoms at rest. Vzz is the tensor's principal value of largest size. A coupling is the size of eQVzz/h, for the isotope's tabulated quadrupole moment Q (Stone, IAEA, INDC(NDS)-0833, 2021).", "Spin–orbit coupling is left out, which can move the gradients at and beside Te and I. In our tests it moved some heavy elements' by next to nothing, and Bi's in Bi₂Se₃ by over half.", "The remaining notes are on the crystal's structure and ground state.", "The gap of a halide in r²SCAN+rVV10 is typically 25 to 35% too narrow, by our tests.", "With spin–orbit coupling a gap in r²SCAN+rVV10 is usually too narrow, so it needn't be nearer the real one than the gap without."], "values": {"sites": {"Cs": {"Vzz_1e21_V_per_m2": -0.97, "asymmetry": 0.0, "isotope": "133Cs", "quadrupole_coupling_size_MHz": 0.08, "highest_NQR_line_MHz": 0.017}, "Te": {"Vzz_1e21_V_per_m2": 20.5, "asymmetry": 0.0}, "I": {"Vzz_1e21_V_per_m2": 58.3, "asymmetry": 0.0, "isotope": "127I", "quadrupole_coupling_size_MHz": 971, "highest_NQR_line_MHz": 291}, "Cl": {"Vzz_1e21_V_per_m2": 17.2, "asymmetry": 0.0, "Vzz_axis": "along c (towards a neighbouring Te)", "isotope": "35Cl", "quadrupole_coupling_size_MHz": 34.0, "highest_NQR_line_MHz": 17.0}}}, "structure": {"cell": {"a": 8.15, "c": 10.943}, "sites": [["Cs", "4d", 0, 0.5, 0.25], ["Te", "2a", 0, 0, 0], ["I", "8h", 0.2556, 0.2556, 0], ["Cl", "4e", 0, 0, 0.2336]], "relaxed_in": "r²SCAN+rVV10", "starting_structure": "a calculated one from the Open Quantum Materials Database"}, "ground_state": {"method": "r²SCAN+rVV10", "program": "dft", "energy_above_hull_meV_per_atom": 21, "magnetic_order": "none"}, "notes_on_the_results": {"notes": ["By Löwdin's projections, Cl's p orbital along the axis of Vzz holds 1.61 electrons, and the two across it 1.92 each on average. These counts move charge from anions to cations, so they compare only between sites with like neighbours, and to about 0.03 electron. In our tests such counts followed large changes of a gradient, but not always those of about 10%.", "The remaining notes are on the crystal's structure and ground state.", "The crystal's relaxation began in space group I4/m with 9 atoms in the primitive cell, and ended within 0.03 Å of the higher symmetry of space group I4/mmm."]}, "run_times": {"this_property": ["r²SCAN+rVV10 single point with electric field gradients (9 atoms, 5×5×5 k-mesh): 24 s on 4 vCPUs (Intel Xeon).", "r²SCAN+rVV10 single point (9 atoms, 5×5×5 k-mesh): 41 s on 4 vCPUs (Intel Xeon).", "Together these used 4.3 vCPU-minutes."]}}